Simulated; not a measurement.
{"formula": "Ca2Sc2CBi2", "space_group": "I4/mmm", "property": "orbital make-up of the electronic states", "method": {"name": "r²SCAN, with Löwdin's projections of the states", "program": "our DFT code", "known_error": "In our tests on 61 crystals, our DFT code and VASP agreed within 0.05 eV on a centre and 1 point on a share nine times in ten, but another choice of orbitals often changes a share by 10 to 60% of itself, and typically moves a centre by 0.1 eV, or by 0.3 for an early metal's d and 0.7 for a metal's p."}, "notes": ["Our DFT code projects the states on free atoms' orbitals, made orthogonal by Löwdin's method, and our own script averages over energy, so counts and shares are approximate.", "A shell's centre is the mean energy of the middle 80% of its filled states, over all its element's atoms, and its marks are the means around their 10% and 90% points. Its count includes its share of the bonds, so a formally empty shell has one too.", "Energies are from the Fermi level, and states are counted down to −17 eV. A shell may have gaps between its marks, so its centre is a mean and needn't be a level. Weight in a distant band can pull a mark far out, and the centre too.", "Densities of states are of both spins, and are converged to about 5%, except beside narrow peaks and in dips. Those at the Fermi level are averaged over about 0.1 eV, so beside a steep edge they take in its tail.", "The rest of the states lies in shells that aren't named, such as most elements' outer s, or in no orbital, as between the atoms. Most metals' empty p shells aren't projected on, so their neighbours' counts and shares take in part of that weight.", "The empty d shell of Ca is projected on for the shares, and not for the counts.", "The d shells of Ca and Sc are wide enough to take in part of the neighbours' states, so their weight in the filled states and at the Fermi level can be too high.", "These states are calculated without spin–orbit coupling, which would split Bi 6p."], "values": {"filled_shells": {"Sc 3d": {"electrons_per_atom": 1.8, "centre_eV": null, "lower_mark_eV": null, "upper_mark_eV": -1.3}, "C 2p": {"electrons_per_atom": 3.7, "centre_eV": -2.29, "lower_mark_eV": -3.9, "upper_mark_eV": -1.2}, "Bi 6s": {"electrons_per_atom": 1.7, "centre_eV": -11.31, "lower_mark_eV": -11.6, "upper_mark_eV": -10.3}, "Bi 6p": {"electrons_per_atom": 4.5, "centre_eV": -2.76, "lower_mark_eV": -4.1, "upper_mark_eV": -1.7}}, "states_at_the_fermi_level_per_eV_per_atom": 0.028, "mean_states_per_eV_per_atom_in_ranges_from_the_fermi_level": {"−1.5 to 0 eV": 0.18, "−0.3 to 0 eV": 0.025, "0 to 0.3 eV": 0.12, "0 to 1.5 eV": 0.73}, "shares_at_the_fermi_level_percent": {"Sc 3d": 41, "Bi 6p": 20, "C 2p": 19, "Ca 3d": 13, "Bi 6s": 1, "the rest": 6}, "states_at_the_fermi_level_per_eV_per_atom_of_its_element": {"Ca 3d": 0.013, "Sc 3d": 0.04, "C 2p": 0.037, "Bi 6s": 0.001, "Bi 6p": 0.02}}, "structure": {"cell": {"a": 4.595, "c": 16.149}, "sites": [["Ca", "4e", 0, 0, 0.1596], ["Sc", "4c", 0, 0.5, 0], ["C", "2a", 0, 0, 0], ["Bi", "4e", 0, 0, 0.3653]], "relaxed_in": "r²SCAN", "starting_structure": "a calculated one from the Alexandria database"}, "ground_state": {"method": "r²SCAN", "program": "our DFT code", "energy_above_hull_meV_per_atom": 0, "magnetic_order": "none"}, "notes_on_the_results": {"notes": ["Part of Sc 3d lies far down, among the s bands, which pull its lower mark down to −7.2 eV, and can pull its centre too, which comes out at −2.56 eV, so neither is given as a value.", "Within 1.5 eV of the Fermi level the density of states, per eV and atom and averaged over about 0.1 eV, is highest (1.33) at +1.40 eV. Within 1.5 eV of the Fermi level it is lowest (0.016) at −0.05 eV.", "The remaining notes are on the crystal's structure and ground state.", "Spin–orbit coupling takes the ground state's density of states at the Fermi level from 0.03 to 0.05 per eV per atom."]}, "run_times": {"this_property": ["Our DFT code, r²SCAN single point with density of states, 2 runs (7 atoms, 8×8×8 k-mesh, 15×15×15 k-mesh for the density of states): 19 to 20 s each on 16 vCPUs (AMD EPYC).", "Of these, the runs added for the analysis of the shells (methods run: r²SCAN) used 5.1 vCPU-minutes.", "Of these, the runs added for the analysis of the Fermi level (methods run: r²SCAN) used 5.3 vCPU-minutes.", "A calculation may also rest on runs that weren't added for it."]}}